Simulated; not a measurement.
{"formula": "V2Rh3Pd", "space_group": "Cmmm", "property": "magnetocrystalline anisotropy and orbital moments", "method": {"name": "r²SCAN with spin–orbit coupling, in the projected form, by second variation, summed by tetrahedra", "program": "dft", "known_error": "On 20 ferromagnetic metals in our tests, given their measured structures and orders, it had the measured easy direction for 16 and the anisotropy constant within a factor of two for 10, but another order can reverse its sign. r²SCAN has no unique form for spins that can tilt. On 60 random magnets with small cells, in the DFT code but with smearing, older PAW data and coarser k-meshes, the spin–orbit part in its multicollinear form, which we trust less, differed from the projected form's by a median of 21%, and had the other sign for 6. In the projected form, second variation came within 10% of self-consistent runs for 56 of the 58 of those that had both."}, "notes": ["The anisotropy field is 2K/M, the magnetic hardness is √(K/μ₀M²), and the bound on the energy product is for a coercivity as large as that field.", "The anisotropy is for 0 K, and includes the dipolar energy. We haven't tested the orbital moments against measurements.", "An element's sites are numbered as they come in the structure.", "The remaining notes are on the crystal's structure and ground state.", "r²SCAN can give a metal moments that are too large, or that the real one lacks, and can choose the wrong order."], "caution": "The crystal's structure or ground state is in some doubt; see the notes after the results.", "values": {"anisotropy_constant_MJ_per_m3": 0.26, "anisotropy_energy_meV_per_magnetic_atom": 0.067, "easy_axis": "c", "hard_axis": "b", "direction_is_clear_of_the_k_point_error": true, "anisotropy_field_T": 3.0, "magnetic_hardness_parameter": 2.57, "bound_on_the_energy_product_kJ_per_m3": 10, "spin_magnetisation_T": 0.22, "orbital_moments_μB": {"spins along c": {"V": -0.002, "Rh1": 0.018, "Rh2": 0.008, "Pd": 0.01}, "spins along a": {"V": -0.005, "Rh1": 0.015, "Rh2": 0.014, "Pd": 0.008}}}, "structure": {"cell": {"a": 3.878, "b": 11.542, "c": 3.67}, "sites": [["V", "4i", 0, 0.335, 0], ["Rh", "2c", 0.5, 0, 0.5], ["Rh", "4j", 0, 0.1698, 0.5], ["Pd", "2a", 0, 0, 0]], "relaxed_in": "r²SCAN", "starting_structure": "a calculated one from the Alexandria database"}, "ground_state": {"method": "r²SCAN", "program": "dft", "energy_above_hull_meV_per_atom": 36, "magnetic_order": "ferromagnetic", "kind_of_order_is_decided_in_this_method": false}, "notes_on_the_results": {"notes": ["Spin–orbit coupling is added to the collinear state by second variation. In r²SCAN the spin moments within atomic spheres are V 0.92, Rh1 −0.17, Rh2 −0.11, Pd −0.06 μB.", "The easiest direction is c. Spins along a cost 0.067 meV per magnetic atom more, and along b, the hardest, 0.106. The barrier between the first two is K = 0.262 MJ/m³, to within about 0.035 from the k-points and how they are summed.", "In meV per magnetic atom, the energy along a less that along c is made of +0.055 from spin–orbit coupling in second variation with smearing, +0.016 from removing the smearing and −0.005 from the dipolar fields between the atoms (without a sample's shape). Half the change in each element's spin–orbit energy is V −0.008, Rh +0.064, Pd −0.003. That splits what two elements cause together equally between them, and would add up to the first part if second order were exact.", "Orbital moments are means over a site's atoms, projected on orthogonalised (Löwdin) atomic orbitals, in second variation, and positive where parallel to the atom's spin.", "The dipolar part is summed over the spin density of the run without spin–orbit coupling. It leaves out each atom's field on itself, taking an atom to be all the points that lie nearest to it.", "In its projected form, r²SCAN sees the spin density only along the direction that is being tested, so a tilt of the spins away from that direction has no exchange field.", "The finest k-mesh has 4,800 points. The directions' energies are summed on it by tetrahedra, which have no smearing but converge more slowly with the k-mesh. The density, the spin and orbital moments and the elements' shares have a Gaussian smearing of 0.1 eV. The PAW data and the cutoff, of 495 eV, are the defaults of the DFT code.", "The remaining notes are on the crystal's structure and ground state.", "The magnetic order is undecided, since the lowest states are too close to rank with confidence."]}, "run_times": {"this_property": ["r²SCAN single point (6 atoms, 600 k-points, spin-polarised): 18 s on 4 vCPUs (Intel Xeon).", "NumPy and SciPy, dipolar sum over the spin density: 2 s on 4 vCPUs (Intel Xeon).", "r²SCAN single point with force-theorem magnetic anisotropy, continued from the converged state (6 atoms, 600 k-points, 4,800-point k-mesh for the non-self-consistent bands, spin-polarised): 3.6 min on 4 vCPUs (Intel Xeon).", "Together these used 16 vCPU-minutes."]}}